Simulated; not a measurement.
{"formula": "Cs2AuCl", "space_group": "Cmcm", "property": "electric field gradients and quadrupole couplings", "method": {"name": "r²SCAN+rVV10", "program": "dft", "known_error": "These runs use's own PAW data, which differ from the ground state's."}, "notes": ["The gradients are for atoms at rest. Vzz is the tensor's principal value of largest size. A coupling is the size of eQVzz/h, for the isotope's tabulated quadrupole moment Q (Stone, IAEA, INDC(NDS)-0833, 2021). A site's number counts its element's sites in the structure's order.", "Spin–orbit coupling is left out, which can move the gradients at and beside Au. In our tests it moved some heavy elements' by next to nothing, and Bi's in Bi₂Se₃ by over half."], "caution": "Some of these results are doubtful; see the notes after them.", "structure": {"cell": {"a": 4.954, "b": 26.715, "c": 4.865}, "sites": [["Cs", "4c", 0, 0.0648, 0.25], ["Cs", "4c", 0, 0.319, 0.25], ["Au", "4c", 0, 0.4682, 0.25], ["Cl", "4c", 0, 0.191, 0.25]], "relaxed_in": "r²SCAN+rVV10", "starting_structure": "a calculated one from the Alexandria database"}, "values": {"sites": {"Cs1": {"Vzz_1e21_V_per_m2": -4.43, "asymmetry": 0.74, "isotope": "133Cs", "quadrupole_coupling_size_MHz": 0.367, "highest_NQR_line_MHz": 0.074}, "Cs2": {"Vzz_1e21_V_per_m2": 0.8, "asymmetry": 0.98, "isotope": "133Cs", "quadrupole_coupling_size_MHz": 0.067, "highest_NQR_line_MHz": 0.013}, "Au": {"Vzz_1e21_V_per_m2": 18.5, "asymmetry": 0.41, "Vzz_axis": "along a", "isotope": "197Au", "quadrupole_coupling_size_MHz": 245, "highest_NQR_line_MHz": 126}, "Cl": {"Vzz_1e21_V_per_m2": -0.39, "asymmetry": 0.03, "isotope": "35Cl", "quadrupole_coupling_size_MHz": 0.779, "highest_NQR_line_MHz": 0.39}}}, "ground_state": {"method": "r²SCAN+rVV10", "program": "dft", "energy_above_hull_meV_per_atom": 34, "magnetic_order": "none"}, "notes_on_the_results": {"notes": ["By Löwdin's projections in the DFT code, Au's d orbitals hold 9.79 electrons, and dxy + dx²−y² − (dxz + dyz)/2 − dz² is +0.01, with z along the axis of Vzz. These counts move charge from anions to cations, so they compare only between sites with like neighbours, and to about 0.03 electron. A positive imbalance makes Vzz more positive, but uneven p orbitals, which aren't counted, often outweigh it.", "The gradient at Au is less sure than the known error says. Those of linear gold(I) were 11 to 38% too small, and those of square-planar gold(III) up to 1.9 mm/s off, most of all where the measured one is near zero.", "Where the asymmetry is near 1, Vzz's sign and axis say little.", "The remaining notes are on the crystal's structure and ground state.", "In our tests on compounds of Rh, Ir, Pd, Pt or Au with oxygen or a halogen, so narrow a gap in r²SCAN+rVV10 was typically 45 to 65% narrower than HSE06's, which may itself be too wide."]}, "run_times": {"this_property": ["r²SCAN+rVV10 single point with electric field gradients (8 atoms, 120 k-points): 43 s on 4 vCPUs (Intel Xeon).", "r²SCAN+rVV10 single point (8 atoms, 120 k-points): 43 s on 4 vCPUs (Intel Xeon).", "Together these used 5.7 vCPU-minutes."]}}